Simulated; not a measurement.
{"formula": "SnO", "space_group": "P2_12_12_1", "property": "electric field gradients and quadrupole couplings", "method": {"name": "r²SCAN", "program": "dft", "known_error": "In our tests on 74 crystals, 83 quadrupole couplings of various elements lay typically 10% from the measured ones, and within 25% four times in five, though small ones can be far off."}, "notes": ["The gradients are for atoms at rest. Vzz is the tensor's principal value of largest size. A coupling is the size of eQVzz/h, for the isotope's tabulated quadrupole moment Q (Stone, IAEA, INDC(NDS)-0833, 2021). A site's number counts its element's sites in the structure's order.", "Spin–orbit coupling is left out, which can move the gradients at and beside Sn. In our tests it moved some heavy elements' by next to nothing, and Bi's in Bi₂Se₃ by over half."], "caution": "The crystal's structure or ground state is in some doubt; see the notes after the results.", "structure": {"cell": {"a": 4.979, "b": 5.519, "c": 11.438}, "sites": [["Sn", "4a", 0.148, 0.0026, 0.4841], ["Sn", "4a", 0.2106, 0.6855, 0.7511], ["O", "4a", 0.0111, 0.0465, 0.3088], ["O", "4a", 0.1931, 0.6537, 0.9376]], "relaxed_in": "r²SCAN", "starting_structure": "a calculated one from the Alexandria database"}, "values": {"sites": {"Sn1": {"Vzz_1e21_V_per_m2": -25.8, "asymmetry": 0.45}, "Sn2": {"Vzz_1e21_V_per_m2": -19.8, "asymmetry": 0.7}, "O1": {"Vzz_1e21_V_per_m2": -8.0, "asymmetry": 0.23, "Vzz_axis": "at 85° to its shortest bond (to Sn)", "isotope": "17O", "quadrupole_coupling_size_MHz": 4.95, "highest_NQR_line_MHz": 1.47}, "O2": {"Vzz_1e21_V_per_m2": -5.73, "asymmetry": 0.12, "Vzz_axis": "at 75° to its shortest bond (to Sn)", "isotope": "17O", "quadrupole_coupling_size_MHz": 3.55, "highest_NQR_line_MHz": 1.06}}}, "ground_state": {"method": "r²SCAN", "program": "dft", "energy_above_hull_meV_per_atom": 111, "magnetic_order": "none"}, "notes_on_the_results": {"notes": ["By Löwdin's projections, O1's p orbital along the axis of Vzz holds 1.84 electrons, and the two across it 1.60 each on average; O2's p orbital along the axis of Vzz holds 1.81 electrons, and the two across it 1.61 each on average. These counts move charge from anions to cations, so they compare only between sites with like neighbours, and to about 0.03 electron. In our tests such counts followed large changes of a gradient, but not always those of about 10%.", "The remaining notes are on the crystal's structure and ground state.", "Another structure of this formula, a measured one (COD 1100021) in space group P4/nmm, lies 71 meV per atom below the crystal.", "At its size, the gap in r²SCAN is typically 20 to 40% too narrow, by our tests, and can be under half the real one."]}, "run_times": {"this_property": ["r²SCAN single point with electric field gradients (16 atoms, 144 k-points): 36 s on 4 vCPUs (AMD EPYC).", "r²SCAN single point (16 atoms, 144 k-points): 49 s on 4 vCPUs (AMD EPYC).", "Together these used 5.7 vCPU-minutes."]}}